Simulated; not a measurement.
{"formula": "AlP", "space_group": "F-43m", "property": "point defect", "of": {"defect": "Si on Al's site"}, "method": {"name": "r²SCAN supercell at one k-point, searched from several starting structures in PBEsol, corrected for its size, and set against HSE06's band edges", "program": "VASP 6.6.1, with our DFT code for the band edges and the permittivity, and pydefect 0.10.1 for the correction", "known_error": "Twenty donors' levels were 0.15 eV from measured ones on average, but the seven deeper than 0.1 eV were 0.4 off and the worst 1.4; formation energies were 0.5 eV off for Schottky and Frenkel pairs, nearly all in halides, and a like calculation of neutral oxygen vacancies was 0.8 eV off."}, "notes": ["Charges from +1 to −1 were calculated, in a supercell of 54 atoms whose images lie 11.6 Å apart. There, at one mean-value k-point, away from Γ, VASP relaxed seven defect structures with PBEsol, and then, with r²SCAN, the best at each charge that the defect held. A relaxation stops, often at its first step in the second functional, once it is predicted to gain under 4 meV more in the first or 8 meV in the second, and that gain is counted. One that runs out of steps may have up to 50 meV left. The size correction (after Kumagai and Oba) uses a static permittivity of 9.5.", "Only the nearest neighbours are listed, so longer bonds may be left out.", "The remaining notes are on the crystal's structure and ground state.", "The gap in r²SCAN is typically 20 to 30% too narrow, by our tests."], "caution": "Some of these results are doubtful; see the notes after them.", "values": {"host_band_gap_eV": 2.29, "stable_charges": [1, 0], "further_charges_may_be_stable": true, "transition_levels": [{"charges": "+1/0", "above_valence_band_eV": null, "below_conduction_band_eV": null}], "formation_energy_with_fermi_level_at_valence_band_top_eV": {"+1": -1.26, "0": null}, "formation_energy_with_fermi_level_in_mid_gap_eV": -0.11, "growth_for_these_energies": {"favours_the_defect": "most", "chemical_potentials_from_elements_at_0_K_eV": {"Si": -0.25, "Al": -1.38}, "in_equilibrium_with": ["solid SiP from the Materials Project"]}, "unpaired_electrons": {"+1": 0, "0": 1}}, "structure": {"cell": {"a": 5.479}, "sites": [["Al", "4a", 0, 0, 0], ["P", "4c", 0.25, 0.25, 0.25]], "relaxed_in": "r²SCAN", "starting_structure": "a measured one from the Crystallography Open Database"}, "ground_state": {"method": "r²SCAN", "program": "our DFT code", "energy_above_hull_meV_per_atom": 0, "magnetic_order": "none"}, "notes_on_the_results": {"notes": ["Aligned by the mean electrostatic potential, HSE06's valence-band top lies 0.32 eV below r²SCAN's, and its conduction-band bottom 0.04 eV above r²SCAN's, whose gap is 1.93 eV with the supercell's settings. Unless it is said below, a deep level stays put while those edges move, so its depth changes by that edge's shift.", "With r²SCAN, VASP also ran the states that are stable or nearly so in a larger supercell, of 128 atoms whose images lie 15.5 Å apart, but at a charge of 0, a carrier that was held in the first cell didn't stay localised there. So they all keep the first cell's energies, of which that state's is less sure than usual.", "It isn't known whether the defect can turn negative.", "At a charge of +1, it has 4 P at 2.30 Å, where Al had 4 P at 2.37 Å. At a charge of 0 the defect has the localised electron. 32% of its orbital is on one Si, with 25% in all on two P nearby. The Si's 4 bonds to P, of 2.30 Å, lengthen by 0.02 Å.", "These further numbers aren't settled. The distortion that traps the electron costs 0.19 eV, so that its light would peak at 2.02 eV.", "At a charge of 0 the electron is loosely trapped. In our tests such ones came out up to 1.1 eV deeper than in HSE06, so that charge's energy and levels aren't settled.", "These numbers aren't settled, and are only for information. With the Fermi level at the valence-band top, the formation energy came out at 0.95 eV at a charge of 0. A localised carrier's energy is from an orbital of the distorted cell without it, and moves with its band edge from r²SCAN to HSE06. Counted from the valence-band top, the runs put the level (+1/0) at 2.21 eV.", "With the Fermi level less than 1.26 eV above the valence-band top its energy is below zero, so it would form until it had pushed the Fermi level back."]}, "run_times": {"this_property": ["Our DFT code, r²SCAN single point (2 atoms, 6×6×6 k-mesh): 3 s on 4 vCPUs (Intel Xeon).", "Our DFT code, HSE06 single point with band energies (2 atoms, 6×6×6 k-mesh, bands at 2 k-points): 7 s on 16 vCPUs (Intel Xeon).", "Our DFT code, r²SCAN single point with band energies (2 atoms, 432 k-points, bands at 4 k-points): 3 s on 4 vCPUs (Intel Xeon).", "Our DFT code, r²SCAN DFPT Γ-point phonons, permittivity and Born charges with their ground state (2 atoms, 6×6×6 k-mesh, 6×6×6 k-mesh for the density and further k-points of its own for the field's response): 7 s on 4 vCPUs (Intel Xeon).", "pydefect, finite-size charge corrections, 13 runs: 2 s each on 4 vCPUs (Intel Xeon), summing to 26 s.", "Its runs, timed or not, include those on the perfect crystal, and any on an element, but not those behind its hull of competing phases."]}}